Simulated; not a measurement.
{"formula": "Ba4HfTi3O12", "space_group": "I4mm", "property": "thermal expansion", "method": {"name": "harmonic phonons by finite displacements in r²SCAN", "program": "Our DFT code for the forces and phonopy 4.13 for the interpolation, with our own scripts for the force constants and sums", "known_error": "In our tests of r²SCAN, 11 of 136 crystals with a measured structure had an imaginary mode, and in 7 crystals whose lowest mode was at 20i to 73i cm⁻¹, VASP's lay within 9 cm⁻¹ of it."}, "notes": ["The values leave out spin–orbit coupling.", "The remaining notes are on the crystal's structure and ground state.", "The gap in r²SCAN is typically 20 to 30% too narrow, by our tests."], "structure": {"cell": {"a": 8.061, "c": 8.185}, "sites": [["Ba", "8c", 0.2493, 0.2493, 0], ["Hf", "2a", 0, 0, 0.2527], ["Ti", "2a", 0, 0, 0.7507], ["Ti", "4b", 0, 0.5, 0.2377], ["O", "2a", 0, 0, 0.0001], ["O", "2a", 0, 0, 0.5129], ["O", "4b", 0, 0.5, 0.0154], ["O", "8d", 0.2496, 0, 0.7557], ["O", "8d", 0.2574, 0, 0.2584]], "relaxed_in": "r²SCAN", "starting_structure": "an ordered model of a disordered alloy, made by putting other elements into a structure from the Materials Project or the Crystallography Open Database and relaxing it with the learned potential PET-OMat"}, "values": {"mean_linear_expansion_at_300_K_1e-6_per_K": null}, "ground_state": {"method": "r²SCAN", "program": "our DFT code", "energy_above_hull_meV_per_atom": 8, "magnetic_order": "none"}, "notes_on_the_results": {"notes": ["No expansion was calculated, since the quasi-harmonic approximation needs every phonon to be real.", "There are imaginary modes at 3 of the 4 wavevectors that were calculated. The lowest calculated mode is 229i cm⁻¹ at Γ. It has 58% of its kinetic energy on Ti and 42% on O, and moves the atoms mostly perpendicular to c. So the crystal would distort at 0 K, unless zero-point motion prevents it. Heat can make such a structure stable, which harmonic phonons can't show."]}, "run_times": {"this_property": ["Our DFT code, r²SCAN single point (20 atoms, 4×4×4 k-mesh): 28 s on 4 vCPUs (AMD EPYC).", "Our DFT code, r²SCAN single point, 90 runs: from 9 s (20 atoms, 4×4×4 k-mesh) to 34 s (40 atoms, 32 k-points) on 16 vCPUs (AMD EPYC), summing to 31 min.", "Our DFT code, r²SCAN DFPT permittivity and Born charges with their ground state (20 atoms, 4×4×4 k-mesh, further k-points of its own for the field's response): 16 s on 16 vCPUs (AMD EPYC).", "phonopy, phonon spectrum and thermal properties from given force constants (20 atoms): 4 s on 4 vCPUs (AMD EPYC).", "phonopy, phonon density of states from given force constants (20 atoms): 2 s on 4 vCPUs (AMD EPYC).", "Together these used 8.4 vCPU-hours."]}}